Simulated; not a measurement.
{"formula": "Ba3Sc2O5Se", "space_group": "P4/mmm", "property": "phonon spectrum", "method": {"name": "harmonic phonons by finite displacements in r²SCAN", "program": "The DFT code for the forces and phonopy 4.13 for the interpolation, with our own scripts for the force constants and sums", "known_error": "In our tests of r²SCAN on insulators without moments, the highest optical frequency at Γ, without any longitudinal shift, was typically 1.3% from the measured one (91 crystals) and the entropy at 298 K 1.2% (62), with nine in ten within about 6 and 4%, but one soft polar mode was 30% too low."}, "notes": ["The force constants are from frozen waves at 12 distinct wavevectors, on a superlattice that is at least 16 Å across.", "The LO–TO splitting is from Born charges and ε∞ found by perturbation theory with r²SCAN.", "The optical frequencies at Γ are without the shift of the longitudinal modes.", "The sums over the modes are given whether or not the crystal survives to each temperature, and leave out anharmonicity and thermal expansion.", "An instability between the calculated wavevectors could be missed, as could a weak one to a uniform strain.", "The Debye temperature is that of a Debye spectrum with the same mean frequency, and can lie far from the usual one, which rests on the sound waves.", "The dispersion's lines are in the reciprocal axes of the conventional cell, and run from Γ up to the wave that doubles the primitive cell. A point with * is interpolated, which is least sure for the lowest branches, and can make a real mode imaginary. At ζ = 0 the longitudinal modes have their shift for that direction.", "The remaining notes are on the crystal's structure and ground state.", "The gap in r²SCAN is typically 20 to 30% too narrow, by our tests."], "values": {"has_imaginary_modes": false, "highest_frequency_cm-1": 778, "optical_frequencies_at_gamma_cm-1": [66, 66, 69, 72, 72, 110, 110, 126, 139, 154, 154, 156, 177, 177, 213, 229, 245, 245, 278, 290, 290, 292, 292, 345, 445, 445, 447, 447, 487, 717], "highest_longitudinal_frequency_at_gamma_cm-1": 778, "frequencies_at_zone_boundary_cm-1": {"Z": [30, 30, 48, 48, 54, 71, 79, 79, 111, 111, 132, 148, 153, 153, 178, 178, 183, 213, 228, 245, 245, 276, 290, 290, 292, 292, 437, 445, 445, 447, 447, 487, 778], "X": [61, 64, 76, 87, 89, 93, 97, 98, 100, 100, 131, 135, 164, 171, 178, 215, 224, 264, 272, 276, 277, 291, 317, 321, 348, 391, 417, 419, 423, 459, 517, 595, 714], "R": [63, 70, 76, 80, 88, 92, 98, 101, 103, 111, 120, 132, 164, 171, 178, 215, 224, 263, 272, 275, 278, 299, 317, 321, 349, 383, 417, 420, 421, 461, 517, 592, 718], "M": [63, 72, 76, 76, 103, 107, 107, 110, 110, 122, 122, 122, 135, 135, 170, 176, 213, 247, 247, 297, 297, 356, 356, 363, 379, 379, 418, 421, 427, 443, 553, 651, 720], "A": [69, 76, 76, 78, 94, 107, 107, 108, 108, 126, 126, 126, 132, 132, 170, 176, 218, 247, 247, 298, 298, 356, 356, 357, 379, 379, 418, 421, 430, 440, 553, 648, 724]}, "dispersion_cm-1": {"(ζ, 0, 0)": {"ζ = 0": [0, 0, 0, 66, 66, 69, 72, 79, 110, 111, 126, 139, 154, 156, 174, 177, 177, 213, 229, 245, 245, 278, 290, 290, 292, 345, 396, 445, 445, 447, 487, 554, 717], "ζ = 1/4": [46, 63, 64, 75, 80, 84, 93, 94, 103, 108, 110, 130, 159, 166, 186, 198, 227, 236, 238, 246, 261, 300, 301, 307, 323, 376, 421, 433, 435, 436, 488, 591, 718], "ζ = 1/2": [61, 64, 76, 87, 89, 93, 97, 98, 100, 100, 131, 135, 164, 171, 178, 215, 224, 264, 272, 276, 277, 291, 317, 321, 348, 391, 417, 419, 423, 459, 517, 595, 714]}, "(ζ, ζ, 0)": {"ζ = 0": [0, 0, 0, 66, 66, 69, 72, 79, 110, 111, 126, 139, 154, 156, 174, 177, 177, 213, 229, 245, 245, 278, 290, 290, 292, 345, 396, 445, 445, 447, 487, 554, 717], "ζ = 1/4": [58, 60, 71, 88, 89, 90, 91, 101, 104, 115, 121, 126, 145, 169, 185, 206, 220, 235, 261, 274, 276, 308, 314, 322, 335, 402, 410, 427, 430, 432, 519, 622, 721], "ζ = 1/2": [63, 72, 76, 76, 103, 107, 107, 110, 110, 122, 122, 122, 135, 135, 170, 176, 213, 247, 247, 297, 297, 356, 356, 363, 379, 379, 418, 421, 427, 443, 553, 651, 720]}, "(0, 0, ζ)": {"ζ = 0": [0, 0, 0, 66, 66, 72, 72, 106, 110, 110, 126, 141, 154, 154, 177, 177, 180, 213, 229, 245, 245, 278, 290, 290, 292, 292, 437, 445, 445, 447, 447, 487, 778], "ζ = 1/4*": [19, 19, 31, 57, 57, 77, 77, 91, 110, 110, 130, 145, 153, 153, 177, 177, 181, 213, 228, 245, 245, 277, 290, 290, 292, 292, 437, 445, 445, 447, 447, 487, 778], "ζ = 1/2": [30, 30, 48, 48, 54, 71, 79, 79, 111, 111, 132, 148, 153, 153, 178, 178, 183, 213, 228, 245, 245, 276, 290, 290, 292, 292, 437, 445, 445, 447, 447, 487, 778]}}, "density_of_states": {"bin_width_cm-1": 40, "percent_of_modes": [1, 11, 20, 7, 8, 7, 8, 8, 5, 3, 10, 3, 1, 1, 1, 1, 0, 1, 2, 0]}, "mean_frequency_cm-1": 251, "mean_frequency_by_element_cm-1": {"Ba": 100, "Sc": 297, "O": 353, "Se": 104}, "debye_temperature_of_the_mean_frequency_K": 482, "widest_gap_cm-1": 63, "branch_groups": [{"branches": 32, "range_cm-1": [0, 651], "kinetic_energy_percent": {"O": 44, "Ba": 28, "Sc": 18}}, {"branches": 1, "range_cm-1": [714, 778], "kinetic_energy_percent": {"O": 91}}], "zero_point_energy_meV_per_atom": 46.8, "vibrational_free_energy_meV_per_atom": {"50 K": 46, "100 K": 43, "200 K": 28, "298 K": 3, "600 K": -112, "1000 K": -322}, "vibrational_entropy_J_per_K_mol_atoms": {"50 K": 3.0, "100 K": 9.2, "200 K": 19.9, "298 K": 28.0, "600 K": 44.0, "1000 K": 56.4}, "isochoric_heat_capacity_J_per_K_mol_atoms": {"50 K": 6.0, "100 K": 12.1, "200 K": 18.7, "298 K": 21.4, "600 K": 23.9, "1000 K": 24.6}, "isochoric_specific_heat_at_298_K_J_per_g_K": 0.357, "mean_on_site_force_constant_N_per_m": {"Ba": 99, "Sc": 269, "O": 142, "Se": 56}, "rms_displacement_along_one_axis_at_298_K_Å": {"Ba": 0.089, "Sc": 0.07, "O": 0.096, "Se": 0.107}, "rms_displacement_along_one_axis_at_0_K_Å": {"Ba": 0.037, "Sc": 0.04, "O": 0.062, "Se": 0.048}, "rms_displacement_by_axis_at_298_K_Å": {"Ba": {"c": 0.094, "perpendicular to c": 0.086}, "Sc": {"c": 0.075, "perpendicular to c": 0.067}, "O": {"c": 0.108, "perpendicular to c": 0.089}, "Se": {"c": 0.133, "perpendicular to c": 0.091}}}, "structure": {"cell": {"a": 4.169, "c": 11.54}, "sites": [["Ba", "1a", 0, 0, 0], ["Ba", "2g", 0, 0, 0.3431], ["Sc", "2h", 0.5, 0.5, 0.1713], ["O", "1c", 0.5, 0.5, 0], ["O", "4i", 0, 0.5, 0.195], ["Se", "1d", 0.5, 0.5, 0.5]], "relaxed_in": "r²SCAN", "starting_structure": "a calculated one, made by putting other elements into a structure from the Materials Project or the Crystallography Open Database and relaxing it with the learned potential PET-OMat"}, "ground_state": {"method": "r²SCAN", "program": "dft", "energy_above_hull_meV_per_atom": 0, "magnetic_order": "none"}, "notes_on_the_results": {"notes": ["The zone's boundary is listed only where a wave doubles the cell. The softest mode there has 72% of its kinetic energy on Ba, 15% on Sc and 12% on O, and moves the atoms mostly perpendicular to c. Ba moves furthest."]}, "run_times": {"this_property": ["r²SCAN single point, 13 runs (11 atoms, 128 k-points): 14 to 34 s each on 4 vCPUs (AMD EPYC), summing to 6.3 min.", "r²SCAN single point, 57 runs: from 18 s (22 atoms, 64 k-points) to 83 s (44 atoms, 32 k-points) on 16 vCPUs (AMD EPYC), summing to 32 min.", "r²SCAN DFPT permittivity and Born charges with their ground state (11 atoms, 50 k-points, further k-points of its own for the field's response): 20 s on 4 vCPUs (AMD EPYC 9R05).", "phonopy, phonon spectrum and thermal properties from given force constants (11 atoms): 3 s on 4 vCPUs (Intel Xeon).", "phonopy, phonon density of states from given force constants (11 atoms): 2 s on 4 vCPUs (Intel Xeon).", "phonopy, phonon dispersion from given force constants (11 atoms): 2 s on 4 vCPUs (Intel Xeon).", "Together these used 9.1 vCPU-hours."]}}